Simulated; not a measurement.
{"formula": "CsBiSnS3", "space_group": "P2_1/m", "property": "electric field gradients and quadrupole couplings", "method": {"name": "r²SCAN+rVV10", "program": "dft", "known_error": "In our tests on 74 crystals, 83 quadrupole couplings of various elements lay typically 10% from the measured ones, and within 25% four times in five, though small ones can be far off."}, "notes": ["The gradients are for atoms at rest. Vzz is the tensor's principal value of largest size. A coupling is the size of eQVzz/h, for the isotope's tabulated quadrupole moment Q (Stone, IAEA, INDC(NDS)-0833, 2021, and for Bi arXiv:2503.19488). A site's number counts its element's sites in the structure's order. The gradients are calculated with harder PAW data than usual, which can change the gradients at elements other than Bi by about a tenth.", "Spin–orbit coupling is left out, which can move the gradients at and beside Bi and Sn. In our tests it moved some heavy elements' by next to nothing, and Bi's in Bi₂Se₃ by over half.", "The remaining notes are on the crystal's structure and ground state.", "Without spin–orbit coupling, the gap in r²SCAN+rVV10 of a compound of Pb, Bi or Po can be far wider than the real one, as it is in PbTe and Bi₂Te₃.", "With spin–orbit coupling a gap in r²SCAN+rVV10 is usually too narrow, so it needn't be nearer the real one than the gap without."], "caution": "Some of these results are doubtful; see the notes after them.", "values": {"sites": {"Cs": {"Vzz_1e21_V_per_m2": -9.82, "asymmetry": 0.48, "isotope": "133Cs", "quadrupole_coupling_size_MHz": 0.814, "highest_NQR_line_MHz": 0.17}, "Bi": {"Vzz_1e21_V_per_m2": 3.45, "asymmetry": 0.99, "isotope": "209Bi", "quadrupole_coupling_size_MHz": 35.2, "highest_NQR_line_MHz": 5.38}, "Sn": {"Vzz_1e21_V_per_m2": -15.5, "asymmetry": 0.02}, "S1": {"Vzz_1e21_V_per_m2": 4.72, "asymmetry": 0.08, "isotope": "33S", "quadrupole_coupling_size_MHz": 7.92, "highest_NQR_line_MHz": 3.96}, "S2": {"Vzz_1e21_V_per_m2": 0.96, "asymmetry": 0.73, "isotope": "33S", "quadrupole_coupling_size_MHz": 1.61, "highest_NQR_line_MHz": 0.876}, "S3": {"Vzz_1e21_V_per_m2": 5.52, "asymmetry": 0.34, "isotope": "33S", "quadrupole_coupling_size_MHz": 9.26, "highest_NQR_line_MHz": 4.72}}}, "structure": {"cell": {"a": 8.789, "b": 4.061, "c": 11.56, "beta": 111.32}, "sites": [["Cs", "2e", 0.2208, 0.25, 0.2615], ["Bi", "2e", 0.6268, 0.25, 0.1493], ["Sn", "2e", 0.1476, 0.25, 0.5593], ["S", "2e", 0.1283, 0.25, 0.7718], ["S", "2e", 0.6114, 0.25, 0.9086], ["S", "2e", 0.649, 0.25, 0.407]], "relaxed_in": "r²SCAN+rVV10", "starting_structure": "a calculated one from the Alexandria database"}, "ground_state": {"method": "r²SCAN+rVV10", "program": "dft", "energy_above_hull_meV_per_atom": 34, "magnetic_order": "none"}, "notes_on_the_results": {"notes": ["By Löwdin's projections, Bi's p orbital along the axis of Vzz holds 0.70 electrons, and the two across it 0.71 each on average. These counts move charge from anions to cations, so they compare only between sites with like neighbours, and to about 0.03 electron. In our tests an imbalance of under 0.2 electron followed the gradient poorly.", "Where the asymmetry is near 1, Vzz's sign and axis say little."]}, "run_times": {"this_property": ["r²SCAN+rVV10 single point with electric field gradients (12 atoms, 120 k-points, 800 eV cutoff): 42 s on 16 vCPUs (Intel Xeon).", "r²SCAN+rVV10 single point (12 atoms, 120 k-points): 13 s on 16 vCPUs (Intel Xeon).", "Together these used 15 vCPU-minutes."]}}